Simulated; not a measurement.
{"formula": "MgHg3S4", "space_group": "P-43m", "property": "surface energy and band edges", "of": {"face": "(1 0 0)", "termination": "half a plane of Hg, with 2 S at 1.50 Å beneath it as cut"}, "method": {"name": "r²SCAN+rVV10 on a slab, with HSE06 for the band edges that are marked so", "program": "dft", "known_error": "In our tests on ten faces, ionisation energies were on average 0.4 eV off in HSE06 and 0.8 in r²SCAN, and up to 1.1 and 1.7 too low (MgO), and seven faces' affinities 0.3 and 0.4 eV off on average, and up to 0.9 and 1.2; the surface energy is untested."}, "notes": ["The cut leaves half of one plane on each side, and a face that ends in a whole plane can have very different values.", "The cut breaks 11.8 Hg–S (2.55 Å) bonds per nm², for the two new faces together.", "The slab is bare and stoichiometric. A learned potential (PET-OMat) chose its cut and starting positions, from which r²SCAN+rVV10 relaxed it, with its middle held. A reconstruction may have been missed.", "The values leave out spin–orbit coupling.", "The remaining notes are on the crystal's structure and ground state.", "Without spin–orbit coupling, a narrow gap in r²SCAN+rVV10 of a compound of Sb, Te, Hg or Tl can be too wide as well as too narrow."], "caution": "Some of these results are doubtful; see the notes after them.", "values": {"surface_energy_J_per_m2": 0.34, "ionisation_energy_eV": 5.91, "electron_affinity_eV": 5.15, "ionisation_energy_hse06_eV": 6.24, "electron_affinity_hse06_eV": 4.87, "gap_at_face_eV": 0.76, "tensile_surface_stress_averaged_over_directions_N_per_m": 0.1, "outer_atoms_move_out_from_slab_middle_A": {"Hg": -1.22}}, "structure": {"cell": {"a": 5.83}, "sites": [["Mg", "1a", 0, 0, 0], ["Hg", "3c", 0, 0.5, 0.5], ["S", "4e", 0.2421, 0.2421, 0.2421]], "relaxed_in": "r²SCAN+rVV10", "starting_structure": "a calculated one from the Alexandria database", "slab": {"atoms": 32, "thickness_A": 23.3, "surface_cell": {"a": 5.83, "b": 5.83, "gamma": 90.0}}}, "ground_state": {"method": "r²SCAN+rVV10", "program": "dft", "energy_above_hull_meV_per_atom": 54, "magnetic_order": "none"}, "notes_on_the_results": {"notes": ["Relaxing moves Hg atoms by up to 1.2 Å, so the values are of a face that has rearranged, and may no longer end as it was cut."]}, "run_times": {"this_property": ["The learned potential PET-OMat, first guess at the structure, which DFT may not use (8 atoms): 9 s on 4 vCPUs (AMD EPYC).", "The learned potential PET-OMat, screening and relaxations of candidate slabs, 2 runs (at most 128 atoms): 40 s (1 face) and 3.7 min (9 faces) on 16 vCPUs (AMD EPYC).", "r²SCAN+rVV10 relaxation in a fixed cell, 6 runs (cell with vacuum): from 50 s (24 atoms, 16 k-points, 3 steps) to 4.3 min (40 atoms, 12 k-points, 7 steps) on 16 vCPUs, summing to 14 min.", "r²SCAN+rVV10 single point, 7 runs (cell with vacuum): from 16 s (24 atoms, 25 k-points) to 2.1 min (40 atoms, 20 k-points) on 16 vCPUs, summing to 7.0 min.", "r²SCAN+rVV10 single point, 5 runs: from 7 s (8 atoms, 150 k-points) to 51 s (24 atoms, 6 k-points, cell with vacuum) on 4 vCPUs (AMD EPYC), summing to 2.5 min.", "r²SCAN+rVV10 single point with band energies, 3 runs (cell with vacuum): from 65 s (32 atoms, 25 k-points, bands at 20 k-points) to 4.8 min (40 atoms, 20 k-points, bands at 29 k-points) on 16 vCPUs (AMD EPYC), summing to 9.8 min.", "r²SCAN+rVV10 single point with band energies (8 atoms, 5×5×5 k-mesh, bands at 1 k-point): 7 s on 4 vCPUs (AMD EPYC).", "HSE06 single point, 4 runs: from 14 s (8 atoms, 5×5×5 k-mesh) to 6.6 min (24 atoms, 6 k-points, cell with vacuum) on 16 vCPUs (AMD EPYC), summing to 12 min.", "Together these used 13 vCPU-hours.", "These runs were for 3 cuts of its faces together."]}}